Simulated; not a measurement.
{"formula": "AgCrZrS4", "space_group": "Imma", "property": "lattice thermal conductivity", "of": {"temperature_K": 600}, "method": {"name": "the phonons' Boltzmann equation with three-phonon, four-phonon and isotope scattering but none by spins, and wave-like tunnelling between branches, on forces from r²SCAN", "program": "The DFT code, phono3py 4.13 and FourPhonon 1.3, with our own scripts for the force constants", "known_error": "In our test of r²SCAN near 300 K on 7 crystals with such strongly damped phonons, it was typically a factor of 1.4 from the measured value, and mostly too low. None of those was a metal or a magnet, or held hydrogen."}, "notes": ["The crystal is taken as perfectly ordered, and any mixing of its elements on one kind of site, as in a solid solution, would usually lower the conductivity, and greatly if their masses differ widely.", "The conductivity is a mean over directions, for the perfect lattice as it is at 0 K, whether or not that survives to this temperature.", "The force constants were fitted to the forces in 50 randomly displaced supercells, with Born charges found by perturbation theory with PBEsol+U, on the crystal as relaxed in that, with a U of 2.8 eV on Cr.", "The forces are those of the antiferromagnetic state that was calculated, at 0 K. Heat that the spins carry is left out, and so is their scattering of phonons. That scattering would lower the lattice's part, above all where the spins are disordered. In our test at 300 K, MnF₂, MnO and MnTe, and NiO and Fe₂O₃ with a U, came out at 0.7 to 1.4 times their measured conductivities, but Cr₂O₃ at 3.4 times.", "The strongest bonds set the cubic forces' share, which says little of a loosely held atom.", "The carriers' medians are weighted by the heat that each mode carries, and that of the free path needn't be the product of the other two. These medians follow whichever modes still carry the heat, so more scattering can raise them.", "Branches are counted from the lowest at each wavevector.", "The phonons' mesh has 630 wavevectors, and a listed mode's share of the heat is that of all its equivalent wavevectors together. The modes nearest Γ also stand for the longer waves that the mesh misses, so their shares, and those of the lowest frequencies, depend on the mesh. The four-phonon rates are sampled at random, so the lifetime and share of a mode that is scattered mostly that way can be far off.", "Tunnelling between branches is in the conductivity, and is left out of the shares of the heat and of the medians.", "An element's sites are numbered in the order in which the structure lists them.", "The heat capacity and the diffusivity too are the vibrations' alone.", "Wavevectors q are in the reciprocal axes of the conventional cell.", "The remaining notes are on the crystal's structure and ground state.", "r²SCAN can choose the wrong magnetic order, or give one to a crystal that really has none."], "caution": "Some of these results are doubtful; see the notes after them.", "values": {"conductivity_W_per_m_K": 1.2, "conductivity_by_axis_W_per_m_K": {"a": 1.3, "b": 1.4, "c": 0.88}, "isotopically_pure_conductivity_W_per_m_K": 1.2, "conductivity_in_100_nm_grains_W_per_m_K": 1.0, "conductivity_by_axis_within_one_100_nm_grain_W_per_m_K": {"a": 1.1, "b": 1.2, "c": 0.71}, "frequency_below_which_heat_is_carried_in_100_nm_grains_cm-1": {"50%": 45, "90%": 183}, "percent_of_heat_by_the_lowest_three_branches_in_100_nm_grains": 57, "lattice_thermal_diffusivity_mm2_per_s": 0.62, "isochoric_heat_capacity_MJ_per_m3_K": 1.96, "heat_carriers": {"median_free_path_nm": 9.8, "median_speed_km_per_s": 2.3, "median_lifetime_ps": 4.6, "percent_of_heat_capacity_that_carries_half_the_heat": 0.76}, "frequency_below_which_heat_is_carried_cm-1": {"50%": 40, "90%": 161}, "percent_of_heat_by_frequency_cm-1": {"0 to 25": 26, "25 to 50": 38, "50 to 75": 4, "75 to 100": 8, "100 to 125": 7, "125 to 150": 6, "150 to 175": 2, "175 to 200": 2, "200 to 225": 2, "over 225": 4}, "percent_of_heat_by_branch": {"1": 21, "2": 27, "3": 17, "4": 1, "5": 1, "6": 1, "7 to 42": 32}, "modes_that_carry_the_most_heat": [{"branch": 2, "at": "q = (1/9, 0, 0)", "equivalent_wavevectors": 2, "frequency_cm-1": 14, "speed_km_per_s": 2.7, "lifetime_ps": 71, "percent_of_heat": 3.8}, {"branch": 3, "at": "q = (1/9, 1/7, 0)", "equivalent_wavevectors": 4, "frequency_cm-1": 40, "speed_km_per_s": 4.8, "lifetime_ps": 8.5, "percent_of_heat": 3.0}, {"branch": 3, "at": "q = (0, 1/7, 0)", "equivalent_wavevectors": 2, "frequency_cm-1": 35, "speed_km_per_s": 5.2, "lifetime_ps": 11, "percent_of_heat": 3.0}, {"branch": 3, "at": "q = (0, 0, 1/5)", "equivalent_wavevectors": 2, "frequency_cm-1": 30, "speed_km_per_s": 4.5, "lifetime_ps": 14, "percent_of_heat": 2.9}, {"branch": 3, "at": "q = (1/9, 0, 0)", "equivalent_wavevectors": 2, "frequency_cm-1": 25, "speed_km_per_s": 4.7, "lifetime_ps": 17, "percent_of_heat": 2.7}, {"branch": 2, "at": "q = (0, 0, 1/5)", "equivalent_wavevectors": 2, "frequency_cm-1": 17, "speed_km_per_s": 2.5, "lifetime_ps": 38, "percent_of_heat": 2.4}, {"branch": 2, "at": "q = (0, 1/7, 0)", "equivalent_wavevectors": 2, "frequency_cm-1": 16, "speed_km_per_s": 2.5, "lifetime_ps": 33, "percent_of_heat": 1.9}, {"branch": 2, "at": "q = (1/9, 1/7, 0)", "equivalent_wavevectors": 4, "frequency_cm-1": 21, "speed_km_per_s": 2.6, "lifetime_ps": 18, "percent_of_heat": 1.9}], "heat_capacity_weighted_anharmonic_linewidth_percent_of_frequency": 7.2, "cubic_forces_at_classical_thermal_displacements_percent_of_harmonic": 27, "four_phonon_percent_of_heat_carrying_phonons_scattering": 20, "tunnelling_percent_of_conductivity": 23}, "structure": {"cell": {"a": 7.368, "b": 7.526, "c": 10.385}, "sites": [["Ag", "4e", 0, 0.25, 0.6387], ["Cr", "4c", 0.25, 0.25, 0.25], ["Zr", "4a", 0, 0, 0], ["S", "8h", 0, 0.0365, 0.2457], ["S", "8i", 0.2371, 0.25, 0.0137]], "relaxed_in": "r²SCAN", "starting_structure": "a calculated one from the Materials Project"}, "ground_state": {"method": "r²SCAN", "program": "dft", "energy_above_hull_meV_per_atom": 6, "magnetic_order": "antiferromagnetic"}, "notes_on_the_results": {"notes": ["The conductivity would be 21% higher without four-phonon scattering, and 1% lower in the relaxation-time approximation.", "Our own correction for the longest sound waves, which phono3py's mesh samples poorly, gives 11% of the conductivity.", "The grains' walls are taken to scatter every phonon. The conductivity in grains includes 0.28 W/(m K) of tunnelling, which was calculated again with the walls' scattering added to the modes' widths. The values by axis within one grain include tunnelling.", "Tunnelling isn't calculated again for the mean values without four-phonon scattering and with one isotope of each element, but is held at 0.28 W/(m K).", "By the fitted force constants, the lowest optical mode at Γ is 51 cm⁻¹, moving the atoms mostly along a, with 86% of its kinetic energy on Zr and 13% on S (13% on S2); and the lowest mode of the waves that double the cell, at the zone-boundary point q = (0, 0, 1), is 21 cm⁻¹, moving the atoms mostly along b, with 67% of its kinetic energy on Zr and 26% on S (21% on S2). Under 40 cm⁻¹ the fit can be off by tens of cm⁻¹, and can hide a weak instability. A mode can be low because its atoms are heavy, so these shares needn't show which atom is held most loosely.", "At 600 K its phonons are strongly damped. Heat then also shifts their frequencies, which is left out, and can change the value by a third or more.", "A separate calculation of its harmonic spectrum, by frozen waves, found no imaginary mode at its own wavevectors.", "The remaining notes are on the crystal's structure and ground state.", "The crystal's relaxation began in space group Ima2 with 14 atoms in the primitive cell, and ended within 0.03 Å of the higher symmetry of space group Imma.", "Learned potentials relaxed some other structures of this formula and put them higher, and DFT didn't calculate them, so one may still be lower.", "Without a U, the gap in r²SCAN of a compound with moments on an open d shell can be several times too narrow."]}, "run_times": {"this_property": ["Drawing of randomly displaced supercells: 2 s on 4 vCPUs (AMD EPYC).", "r²SCAN single point, 54 runs (spin-polarised): from 34 s (112 atoms, 4 k-points) to 6.3 min (140 atoms, 2×2×2 k-mesh) on 16 vCPUs, summing to 77 min.", "PBEsol+U single point (28 atoms, 3×3×3 k-mesh, spin-polarised): 34 s on 4 vCPUs (Intel Xeon).", "PBEsol+U single point, 2 runs (28 atoms, spin-polarised): 32 s (72 k-points) and 36 s (96 k-points) on 16 vCPUs (Intel Xeon).", "PBEsol+U relaxation (28 atoms, 36 k-points, spin-polarised, 7 steps): 22 s on 16 vCPUs (Intel Xeon).", "PBEsol+U single point with band energies, 2 runs (28 atoms, 72 k-points, spin-polarised): 27 s (bands at 4 k-points) and 55 s (bands at 72 k-points) on 16 vCPUs (Intel Xeon).", "PBEsol+U DFPT permittivity and Born charges with their ground state (28 atoms, 72 k-points, 245-point k-mesh for the density and further k-points of its own for the field's response, spin-polarised): 6.4 min on 32 vCPUs (Intel Xeon).", "phono3py and FourPhonon, phonon Boltzmann transport with three-phonon scattering and randomly sampled four-phonon processes, after a fit of force constants to given forces (14 atoms, 630 three-phonon q-points): 3.7 min on 16 vCPUs (Intel Xeon).", "Together these used 26 vCPU-hours."]}}